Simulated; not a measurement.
{"formula": "Sr2BiInSe5", "space_group": "Cmc2_1", "property": "surface energy and band edges", "of": {"face": "(0 0 1)", "terminations": ["half a plane of Sr, with half a plane of Se at 0.08 Å and Se at 1.58 Å beneath it as cut", "half a plane of Se, with half a plane of Sr at 0.08 Å and Se at 1.19 Å beneath it as cut"]}, "method": {"name": "r²SCAN+rVV10 on a slab", "program": "dft"}, "notes": ["The cut isn't flat, but goes round some atoms.", "The cut breaks 14.1 Sr–Se (3.19 to 3.63 Å) and 2.6 Bi–Se (2.88 Å) bonds per nm², for the two new faces together.", "The slab's two sides differ, so its energy and stress are their means, and any pair of numbers is in the order of the terminations.", "The slab is bare and stoichiometric. A learned potential (PET-OMat) chose its cut.", "The values leave out spin–orbit coupling.", "The remaining notes are on the crystal's structure and ground state.", "With spin–orbit coupling a gap in r²SCAN+rVV10 is usually too narrow, so it needn't be nearer the real one than the gap without."], "caution": "Some of these results are doubtful; see the notes after them.", "structure": {"cell": {"a": 4.209, "b": 18.587, "c": 12.927}, "sites": [["Sr", "4a", 0, 0.1114, 0], ["Sr", "4a", 0, 0.1281, 0.3684], ["Bi", "4a", 0, 0.216, 0.6588], ["In", "4a", 0, 0.4441, 0.2399], ["Se", "4a", 0, 0.045, 0.6226], ["Se", "4a", 0, 0.282, 0.0065], ["Se", "4a", 0, 0.3128, 0.3222], ["Se", "4a", 0, 0.3627, 0.6812], ["Se", "4a", 0, 0.494, 0.9143]], "relaxed_in": "r²SCAN+rVV10", "starting_structure": "a calculated one from the Alexandria database", "slab": {"atoms": 72, "thickness_A": 25.9, "surface_cell": {"a": 8.42, "b": 9.53, "gamma": 77.2}}}, "values": {"mean_surface_energy_J_per_m2": null, "ionisation_energy_eV": null, "electron_affinity_eV": null}, "ground_state": {"method": "r²SCAN+rVV10", "program": "dft", "energy_above_hull_meV_per_atom": 0, "magnetic_order": "none"}, "notes_on_the_results": {"notes": ["As cut, the slab has an electric field inside, from a polar cut or from charge that passes between its sides, and it wasn't relaxed. Another termination of this face needn't have one. Such a field tilts a slab's levels, and makes its energy depend on its thickness. So its figures are unreliable, and none is given as a value.", "The remaining notes are on the crystal's structure and ground state.", "Spin–orbit coupling narrows the gap in r²SCAN+rVV10 little, if at all. In our tests on such compounds of Pb, Bi or Po, that gap was typically 20 to 30% narrower than HSE06's, which may itself be too wide."], "on_the_method": {"known_error": "None applies, since it gives no value."}}, "run_times": {"this_property": ["The learned potential PET-OMat, first guess at the structure, which DFT may not use (18 atoms): 10 s on 4 vCPUs (Intel Xeon).", "The learned potential PET-OMat, screening and relaxations of candidate slabs, 4 runs (at most 128 atoms): from 38 s (1 face) to 5.7 min (15 faces) on 16 vCPUs, summing to 9.5 min.", "r²SCAN+rVV10 relaxation in a fixed cell, 7 runs (cell with vacuum): from 20 s (36 atoms, 4 k-points, 6 steps) to 5.0 min (144 atoms, 2 k-points, 9 steps) on 16 vCPUs, summing to 16 min.", "r²SCAN+rVV10 single point, 21 runs: from 15 s (18 atoms, 70 k-points) to 9.1 min (144 atoms, 4 k-points, cell with vacuum) on 16 vCPUs, summing to 49 min.", "r²SCAN+rVV10 single point, 5 runs: from 16 s (36 atoms, 3 k-points, cell with vacuum) to 21 s (18 atoms, 48 k-points) on 4 vCPUs (AMD EPYC), summing to 87 s.", "r²SCAN+rVV10 single point with band energies, 3 runs (cell with vacuum): from 3.0 min (54 atoms, 10 k-points, bands at 21 k-points) to 13 min (144 atoms, 4 k-points, bands at 9 k-points) on 16 vCPUs (Intel Xeon), summing to 26 min.", "r²SCAN+rVV10 single point with band energies, 2 runs (18 atoms, bands at 1 k-point): 11 s (20 k-points) and 19 s (60 k-points) on 4 vCPUs (AMD EPYC).", "HSE06 single point with band energies (18 atoms, 60 k-points, bands at 1 k-point): 33 s on 32 vCPUs (AMD EPYC).", "HSE06 single point, 2 runs (cell with vacuum): 2.0 min (36 atoms, 3 k-points) and 3.8 min (90 atoms, 1 k-point) on 16 vCPUs (Intel Xeon).", "Together these used 29 vCPU-hours.", "These runs were for 7 cuts of its faces together."]}}